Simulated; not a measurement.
{"fragment": "Ru(dmpd)2", "formula": "RuC14H22", "covered_by": "O*, 12 in the cell, or 7.5 a nm²", "abbreviations": {"dmpd": "2,4-dimethylpentadienyl, C7H11"}, "face": "Ru(0001)", "about": "Part of a network of reactions for the thermal atomic layer deposition of Ru on itself. The slab was cut from the crystal at rev-vdW-DF2's lattice (a = 2.711, c = 4.276 Å), and is 6.4 Å thick, with its lowest 50% of atoms held. In rev-vdW-DF2's tests of this slab with Cl, CO and an adatom, a finer k-mesh than the energies' moved an energy of adsorption by up to 0.01 eV (0.5%), a wider cell (where the site was the same) by 0.01 eV (0.6%), and more held layers by 0.07 eV (3.3%), where the percentages are of those energies' mean size.", "method": "Plane-wave PAW DFT in our DFT code. rev-vdW-DF2 made the structures and vibrations, from starts that learned potentials proposed, and r²SCAN+rVV10, optB88-vdW and RPBE are single points on those structures. optB88-vdW is close kin to rev-vdW-DF2, so their agreement shows little. RPBE has no dispersion, so it binds large fragments too weakly, to the slab and to each other. A star marks what is adsorbed. Energies are electronic, with no zero-point energy unless they say so. PET-MAD ran with D3 dispersion. The slab is Ru100, with its lowest 50 atoms held, in a cell of 1.59 nm² by 30 Å, with a dipole correction. Its k-mesh is 2×2 shifted for structures and 3×3 shifted for energies, which are extrapolated from a Gaussian smearing of 0.2 eV. Each energy had a search for lower electronic states. rev-vdW-DF2's also tested for a magnet, and the other methods have spin only where it found one. In a bond or a structure the slab's atoms are marked (s) and the layer's (l), and z is from the slab's highest atom under the layer alone. Atoms count as bonded within 1.22 times the sum of their covalent radii plus 0.1 Å, and hollows of different stacking aren't told apart. Wavenumbers are with the slab held still, so by the reduced mass the stretch of a bond to one of its atoms is too low, by up to about half where that atom is much the lighter. The layer is held still too, so the stretch of a heavy atom's bond to one of its light atoms can be several times too low. The layer's copies are spectators, and whatever the equation names is added to them. Every structure has that same count, which stay whole on the slab but are arranged anew, and its energy is taken against the layer alone, as its own search arranged it, which needn't be the lowest way. What is added can squeeze the spectators into the rest of a small cell, which can cost more than on a wide face at this coverage. Only a metal atom that is added, bare or in a complex, may bond to spectators, and not if one of its ligands is their like. Any other bond to one counts as another species, and so as another step. Whether such a layer would form, or last at a process's temperature, isn't tested here.", "the_layer_alone_in_rev-vdW-DF2": {"copies_by_their_bonds": {"O to 3 Ru": 12}}, "known_errors": ["Against 9 binding energies of H, O and small molecules on Ru, Rh and Ir, derived from measurements, the mean absolute error was 0.33 eV (29% of the mean size) in rev-vdW-DF2, 0.49 (43%) in r²SCAN+rVV10, 0.33 (29%) in optB88-vdW and 0.29 (25%) in RPBE. In rev-vdW-DF2, all of them were too strong. RPBE's error is mostly that of NH₃ and two alkanes, which it binds too weakly or not at all. In rev-vdW-DF2, 7 differences between them of over 0.2 eV (0.61 on average) were 25% off, and 100% had the right sign. So rev-vdW-DF2 missed our pass mark (0.2 eV and 25%, with differences under 50% off and 85% right in sign). Trends between faces are barely tested. No measured case had a halogen, a precursor or a large ligand, or was on Mo or a compound.", "In all 26 whole reactions that were checked against tabulated enthalpies (of metal halides, carbonyls and RuO₄), all four methods put the way from the gaseous precursor to the film too far uphill, by a mean 1.6 to 1.9 eV a molecule (47% to 57% of the mean size). Their spread doesn't show this error, and how it's shared among the steps is unknown.", "That check is of clean faces. Among spectators only two values were checked, water's binding among O on Ru and CO's barrier to burning among O on Rh (with 0.44 of a layer, against the measured 0.5), and the mean absolute error was 0.18 eV (20% of the mean size) in rev-vdW-DF2, 0.33 (37%) in r²SCAN+rVV10, 0.18 (21%) in optB88-vdW and 0.27 (30%) in RPBE. These are too few for a pass.", "A lower arrangement may exist. A fragment that is no step's reactant has seldom had such a start.", "Of 161 random states and tops on covered faces, a search twice as long from another seed found one lower by over 0.1 eV for 29 (18%), by 1.12 eV at most, and only a higher one for 25. It found one for 1 of the 2 that had none.", "In 14 random cases with no spin in the narrower cells, VASP's r²SCAN+rVV10 gave the saddles' heights over their two ends within 0.008 eV of this program's on average (1.0% of their mean size), and 0.04 eV at worst."], "search": "The learned potential PET-MAD relaxed 56 starts, and then 32 changes to the lowest. The starts brought the free molecule down onto the layer or into a hole in it, or took its poses from the clean face, so a lower form may lie behind a barrier. One more had DFT's state on the clean face, held while the spectators settled. Another learned potential relaxed the lowest again. DFT relaxed 6 of the proposed structures.", "reaction": "Ru(dmpd)2(g) → Ru(dmpd)2*", "its_energy_eV": {"covered": {"rev-vdW-DF2": -1.12, "r²SCAN+rVV10": -1.44, "optB88-vdW": -1.32, "RPBE": 0.76, "range": "2.20 eV, 190% of their mean size (0.32 eV without RPBE)", "signs": "differ, but only by RPBE's"}, "clean": {"rev-vdW-DF2": -1.45, "r²SCAN+rVV10": -1.95, "optB88-vdW": -1.42, "RPBE": 0.96}}, "rise_from_the_clean_face_eV": {"rev-vdW-DF2": 0.34, "r²SCAN+rVV10": 0.51, "optB88-vdW": 0.1, "RPBE": -0.19, "range": "0.70 eV, 246% of their mean size (0.41 eV without RPBE)", "signs": "differ, but only by RPBE's"}, "in_rev-vdW-DF2": {"bonded": "C to 1 Ru", "bonded_on_the_clean_face": "C to 1 Ru (×2); C to 3 Ru", "bonds_to_the_slab_Å": {"C2–Ru(s)": [2.19]}, "own_bonds_Å": {"Ru1–C5": 2.19, "C2–C5": 1.47, "Ru1–C6": 2.44, "C5–C6": 1.49, "Ru1–H7": 1.93, "C6–H7": 1.16, "Ru1–C10": 2.23, "C5–C10": 1.44, "Ru1–C12": 2.25, "C10–C12": 1.43, "Ru1–C13": 2.2, "C12–C13": 1.42, "C12–C16": 1.5, "Ru1–C20": 2.12, "Ru1–C23": 2.2, "C20–C23": 1.44, "C23–C24": 1.5, "Ru1–C28": 2.25, "C23–C28": 1.43, "Ru1–C30": 2.21, "C28–C30": 1.43, "Ru1–C31": 2.19, "C30–C31": 1.43, "C30–C34": 1.51}, "bader_charge_e": 0.53, "bader_charges_e": {"Ru1": 0.75, "C2": -0.16, "C5": -0.06, "C6": -0.04, "C10": -0.15, "C12": -0.03, "C13": -0.14, "C16": 0.02, "C20": -0.12, "C23": -0.05, "C24": 0.02, "C28": -0.09, "C30": -0.07, "C31": -0.14, "C34": 0.03}, "work_function_eV": {"the_layer_alone": 6.06, "with_it": 4.07}, "wavenumbers_cm-1": "25 35 43 50 61 72 100 135 157 179 189 199 206 215 218 231 243 278 296 303 352 368 384 389 410 423 424 432 452 463 473 520 535 546 563 593 602 685 739 762 810 818 848 850 860 888 903 913 920 955 961 976 981 981 993 996 1002 1008 1011 1017 1037 1048 1073 1166 1179 1242 1266 1306 1322 1343 1349 1359 1361 1365 1372 1397 1406 1419 1426 1430 1435 1438 1442 1447 1451 1471 1475 1478 1524 2364 2935 2937 2938 2944 2969 2994 2996 2997 3015 3026 3027 3028 3030 3034 3038 3042 3045 3051 3100 3123 3135", "to_the_nearest_spectators_Å": ["H11–O(l) 2.23", "H9–O(l) 2.28", "H3–O(l) 2.45"], "structure_Å": "Ru1 0.00 0.00 4.87; C2 0.54 -1.58 2.09; H3 1.36 -2.25 2.40; H4 -0.43 -2.08 2.23; C5 0.59 -0.29 2.78; C6 1.89 0.18 3.33; H7 1.87 0.29 4.49; H8 2.69 -0.56 3.15; H9 2.20 1.18 3.00; C10 -0.59 0.55 2.79; H11 -1.47 0.12 2.31; C12 -0.85 1.68 3.63; C13 0.09 2.18 4.57; H14 1.13 2.36 4.30; H15 -0.30 2.89 5.31; C16 -2.25 2.21 3.64; H17 -2.54 2.56 4.65; H18 -2.28 3.09 2.97; H19 -3.00 1.50 3.28; C20 -1.88 -0.27 5.81; H21 -2.74 0.23 5.36; H22 -1.83 -0.13 6.89; C23 -1.53 -1.54 5.22; C24 -2.44 -2.20 4.22; H25 -2.93 -1.47 3.56; H26 -3.25 -2.72 4.76; H27 -1.92 -2.95 3.60; C28 -0.27 -2.13 5.52; H29 -0.02 -3.03 4.94; C30 0.81 -1.53 6.24; C31 0.70 -0.29 6.93; H32 -0.13 -0.07 7.60; H33 1.64 0.16 7.25; C34 2.17 -2.18 6.08; H35 2.97 -1.43 6.14; H36 2.32 -2.88 6.92; H37 2.27 -2.74 5.14; Ru(s) 0.72 -1.36 -0.08; O(l) -3.22 -0.61 1.13; O(l) 3.39 1.80 1.16; O(l) 3.37 -2.97 1.19"}, "run_times": ["a search for a fragment's layers with the learned potential PET-MAD (137 atoms): 3,325 s on 16 vCPUs (AMD EPYC).", "anneals by molecular dynamics, and relaxations with a learned potential, and not DFT (112 atoms): 113 s on one shared H100.", "relaxations with a learned potential, and not DFT, 2 runs (112 to 149 atoms): 1 to 3 s each on one shared H100.", "rev-vdW-DF2 relaxation of a slab in our DFT code, 10 runs (112 to 149 atoms): 83 to 4,031 s each on 16 vCPUs (AMD EPYC, Intel Xeon).", "rev-vdW-DF2 single point on a slab in our DFT code, with a search for lower electronic states, 3 runs (112 atoms): 63 to 832 s each on 16 vCPUs (AMD EPYC).", "a search for a fragment's poses with the learned potential PET-MAD (137 atoms): 585 s on 16 vCPUs (AMD EPYC).", "a search for a fragment's poses among spectators with the learned potential PET-MAD (149 atoms): 467 s on 16 vCPUs (AMD EPYC).", "a search for spectators' places around a held fragment with the learned potential PET-MAD (149 atoms): 131 s on 16 vCPUs (Intel Xeon).", "r²SCAN+rVV10 single point on a slab in our DFT code, with a search for lower electronic states, 2 runs (112 to 149 atoms): 356 to 802 s each on 16 vCPUs (AMD EPYC, Intel Xeon).", "optB88-vdW single point on a slab in our DFT code, with a search for lower electronic states, 2 runs (112 to 149 atoms): 100 to 430 s each on 16 vCPUs (AMD EPYC, Intel Xeon).", "RPBE single point on a slab in our DFT code, with a search for lower electronic states, 2 runs (112 to 149 atoms): 85 to 530 s each on 16 vCPUs (AMD EPYC, Intel Xeon).", "a run of our DFT code that needed more memory (149 atoms): 502 s on 16 vCPUs (Intel Xeon).", "rev-vdW-DF2 single point on a slab in our DFT code, with a search for lower electronic states (149 atoms): 1,814 s on 32 vCPUs (Intel Xeon).", "rev-vdW-DF2 force constants of an adsorbate by finite differences in our DFT code, 7 runs (149 atoms): 1,272 to 4,806 s each on 16 vCPUs (AMD EPYC, Intel Xeon)."]}